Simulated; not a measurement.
{"material": "CuAu(101) on ZrO₂(101) (tetragonal zirconia structure)", "family": "metal films on oxides and halides", "design": {"metal": "CuAu(101)", "substrate": "t-ZrO2(101)"}, "interface": "CuAu(101) on ZrO₂(101) (tetragonal zirconia structure)", "metal_structure": "L1₀", "model": "A clean film on a clean face, at 0 K. It is strained to a common cell with at least six of its atoms to a layer, and never to a smaller one or a multiple of that, even where the two lattices match, so it usually meets the face at many different sites. The work of adhesion is the work to part them, or twice the metal's surface energy if that is less. The contact angle follows from it by the Young–Dupré equation.", "method": "r²SCAN+rVV10 with PAW at 450 eV, in the DFT code. The learned potential PET-MAD searched for the face's reconstruction and the film's placing, and DFT relaxed the lowest that it found, with the ceramic's lower half held and the film's outer layers rigid. There is no dipole correction. Each material's crystal and surface energy, and an insulator's band edges, were calculated once beforehand, and aren't among this design's timed runs.", "check_against_measurements": {"summary": "The work of adhesion was compared with published wetting, mostly read at second hand (Harding 1970, Ogino 1973, Li 1992, Gladkikh 2015, and others). Nearly all is of liquid drops, whose works were divided by 0.78, the median ratio of the liquids' measured tensions to the calculated surface energies. On 46 pairs, changes were 0.73 J/m² off, against 0.84 for predicting none, but changes of substrate alone were no better than predicting none, and Fe, Co and Ni on silica came out about 1 J/m² too low. So the least change is supported only for a change of metal. A single contact angle, fitted to all pairs, does better, at 0.60. Pairs that reacted in the laboratory were left out, though some are allowed here, such as Ti on MgO. The angle was not scored, and the height and the barrier are unchecked. Three pairs that were found later, on Y₂O₃ and BaTiO₃, were missed by 0.4 to 0.6 J/m², and leave those figures nearly as they are. Only 16 of the listed crystals were compared, so the rest are unchecked, as are films of Sb, Bi and compounds.", "properties": {"work of adhesion": {"bar": "missed, with an error in a change of 0.73 J/m² where at most 0.45 was allowed, and 73% of signs right where 80% were needed", "least_change_taken_as_resolved": "0.8 J/m²"}}, "failed": {"a work of adhesion's change between two substrates": "an error in a change of 0.68 J/m², against a bar of 0.45 and 0.60 for predicting no change"}}, "warnings": ["The film is perfectly ordered, and none of its elements is let gather at a face. Its contact angle is only formal."], "work_of_adhesion_J_per_m2": 0.83, "work_to_part_J_per_m2": 0.83, "work_to_part_before_sides_relax_J_per_m2": 1.1, "work_to_part_by_PET_MAD_J_per_m2": 0.45, "given_back_as_sides_relax_J_per_m2": {"film": 0.08, "ceramic": 0.19}, "contact_angle_degrees": 114, "metal_surface_energy_J_per_m2": 1.41, "ceramic_surface_energy_mean_of_both_faces_J_per_m2": 1.48, "first_layer_above_highest_ceramic_atom_angstrom": 2.01, "first_layer_to_nearest_ceramic_atom": {"Au–O": {"least_angstrom": 2.42, "mean_angstrom": 2.86, "film_atoms": 7, "film_atoms_near_the_least": 2, "near_means_within_angstrom": 0.35}, "Au–Zr": {"least_angstrom": 3.2, "mean_angstrom": 3.4, "film_atoms": 7, "film_atoms_near_the_least": 5, "near_means_within_angstrom": 0.35}, "Cu–O": {"least_angstrom": 2.01, "mean_angstrom": 2.5, "film_atoms": 7, "film_atoms_near_the_least": 4, "near_means_within_angstrom": 0.35}, "Cu–Zr": {"least_angstrom": 3.15, "mean_angstrom": 3.27, "film_atoms": 7, "film_atoms_near_the_least": 6, "near_means_within_angstrom": 0.35}}, "in_the_top_angstrom_of_a_cell_of_the_bare_face": "2 O and 2 Zr", "area_angstrom2": 90.9, "film_principal_strains": [0.0332, -0.0266], "angle_as_laid_between_film_shortest_in_plane_bond_and_face_shortest_repeat_degrees": 10.0, "k_mesh": [3, 3, 1], "electron_barrier_with_HSE06_edges_eV": 1.76, "ceramic_HSE06_gap_on_its_mesh_eV": 5.71, "barrier_range_over_the_middle_atoms_eV": 0.44, "barrier_definition": "The bulk's HSE06 conduction edge, lined up on the electrostatic potential at the slab's middle atoms, less the slab's r²SCAN+rVV10 Fermi level. The range is the span of those atoms' line-ups. That span is between single sites of a thin, relaxed slab, and isn't the mean's error. In 173 test designs the innermost atoms alone moved the mean by at most about 0.25 eV.", "bulk_HSE06_and_r2SCAN_edges_seconds_on_16_CPUs": 43, "crystals": ["CuAu is indexed in P4/mmm, with a = 2.845 Å, c = 3.533 Å, as DFT relaxed it. It started from the Crystallography Open Database's entry 9004223, which PET-MAD relaxed first."], "structure_relaxed_by_PET_MAD": {"cell_angstrom": [[-6.321, 7.187, 0.0], [-6.321, -7.187, 0.0], [0.0, 0.0, 27.55]], "elements": ["O", "O", "O", "O", "O", "O", "O", "O", "Zr", "Zr", "Zr", "Zr", "Zr", "Zr", "Zr", "Zr", "O", "O", "O", "O", "O", "O", "O", "O", "O", "O", "O", "O", "O", "O", "O", "O", "Zr", "Zr", "Zr", "Zr", "Zr", "Zr", "Zr", "Zr", "O", "O", "O", "O", "O", "O", "O", "O", "O", "O", "O", "O", "O", "O", "O", "O", "Zr", "Zr", "Zr", "Zr", "Zr", "Zr", "Zr", "Zr", "O", "O", "O", "O", "O", "O", "O", "O", "Cu", "Cu", "Cu", "Cu", "Cu", "Cu", "Cu", "Au", "Au", "Au", "Au", "Au", "Au", "Au", "Cu", "Cu", "Cu", "Cu", "Cu", "Cu", "Cu", "Au", "Au", "Au", "Au", "Au", "Au", "Au", "Cu", "Cu", "Cu", "Cu", "Cu", "Cu", "Cu", "Au", "Au", "Au", "Au", "Au", "Au", "Au", "Cu", "Cu", "Cu", "Cu", "Cu", "Cu", "Cu", "Au", "Au", "Au", "Au", "Au", "Au", "Au"], "positions_angstrom": [[-7.342, -1.609, 5.5], [-7.342, -5.202, 5.5], [-7.342, 1.985, 5.5], [-7.342, 5.578, 5.5], [-4.515, 3.638, 5.751], [-4.515, 0.044, 5.751], [-10.836, 0.044, 5.751], [-4.515, -3.549, 5.751], [-5.489, 5.466, 6.36], [-5.489, 1.873, 6.36], [-5.489, -5.314, 6.36], [-5.489, -1.721, 6.36], [-8.568, -3.668, 6.455], [-2.247, -0.074, 6.455], [-8.568, -0.074, 6.455], [-8.568, 3.52, 6.455], [-9.403, -1.803, 7.049], [-3.082, 1.79, 7.049], [-9.403, 1.79, 7.049], [-3.082, -1.803, 7.049], [-6.687, -3.484, 7.276], [-0.366, 0.109, 7.276], [-6.687, 0.109, 7.276], [-6.687, 3.703, 7.276], [-5.256, 5.488, 8.438], [-5.256, 1.894, 8.438], [-5.256, -5.293, 8.438], [-5.256, -1.7, 8.438], [-8.82, -3.594, 8.737], [-2.499, -0.0, 8.737], [-8.82, 0.0, 8.737], [-8.82, 3.594, 8.737], [-9.674, -1.797, 9.327], [-3.353, 1.797, 9.327], [-9.674, 1.797, 9.327], [-3.353, -1.797, 9.327], [-6.514, -3.594, 9.327], [-0.192, -0.0, 9.327], [-6.514, 0.0, 9.327], [-6.514, 3.594, 9.327], [-7.372, -1.781, 9.984], [-7.375, -5.391, 9.982], [-7.359, 1.827, 10.004], [-7.382, 5.392, 9.975], [-4.666, 3.662, 10.258], [-4.574, 0.07, 10.243], [-10.948, 0.083, 10.195], [-4.656, -3.507, 10.215], [-9.541, -1.72, 11.363], [-3.139, 1.965, 11.468], [-9.517, 1.866, 11.355], [-3.158, -1.855, 11.456], [-6.861, -3.595, 11.733], [-0.439, -0.022, 11.638], [-6.74, 0.041, 11.662], [-6.808, 3.653, 11.833], [-7.642, -1.757, 12.271], [-7.574, -5.456, 12.276], [-7.655, 1.798, 12.27], [-7.626, 5.458, 12.303], [-4.441, 3.663, 12.329], [-4.472, 0.027, 12.291], [-10.706, 0.045, 12.242], [-4.489, -3.582, 12.274], [-5.305, 5.506, 13.016], [-5.327, 1.812, 12.864], [-5.393, -5.397, 12.789], [-5.385, -1.768, 12.803], [-8.975, -3.144, 13.333], [-2.496, 0.013, 13.166], [-8.838, 0.083, 13.081], [-9.086, 3.309, 13.343], [-12.546, 3.821, 15.413], [-8.925, -2.442, 15.241], [-10.801, -6.461, 15.489], [-11.651, -1.351, 15.1], [-13.416, -5.434, 15.467], [-14.464, -0.303, 15.118], [-9.689, 2.835, 15.241], [-6.706, -0.812, 15.404], [-9.4, 0.201, 15.49], [-11.214, -3.944, 15.519], [-12.067, 1.257, 15.424], [-13.822, -2.82, 15.379], [-14.734, 2.219, 15.458], [-16.658, -1.826, 15.484], [-11.657, 5.845, 17.653], [-8.032, -0.311, 17.648], [-9.815, -4.429, 17.656], [-10.736, 0.704, 17.64], [-12.572, -3.374, 17.669], [-13.401, 1.761, 17.658], [-15.22, -2.362, 17.616], [-7.614, -2.879, 17.606], [-10.309, -1.87, 17.504], [-12.106, -5.98, 17.691], [-12.991, -0.819, 17.455], [-8.505, 2.252, 17.606], [-15.662, 0.18, 17.6], [-11.154, 3.268, 17.569], [-12.652, 3.492, 19.834], [-9.04, -2.668, 19.834], [-10.846, -6.775, 19.834], [-11.749, -1.642, 19.834], [-7.234, 1.438, 19.834], [-14.458, -0.615, 19.834], [-9.943, 2.465, 19.834], [-6.782, -1.128, 19.834], [-9.491, -0.102, 19.834], [-11.297, -4.208, 19.834], [-12.2, 0.925, 19.834], [-14.006, -3.182, 19.834], [-14.91, 1.952, 19.834], [-10.394, 5.032, 19.834], [-11.941, 5.108, 22.05], [-8.329, -1.053, 22.05], [-10.135, -5.16, 22.05], [-11.038, -0.026, 22.05], [-12.844, -4.133, 22.05], [-13.747, 1.001, 22.05], [-9.232, 4.081, 22.05], [-7.878, -3.619, 22.05], [-10.587, -2.593, 22.05], [-6.072, 0.487, 22.05], [-13.296, -1.566, 22.05], [-8.781, 1.514, 22.05], [-16.005, -0.539, 22.05], [-11.49, 2.541, 22.05]]}, "structure_relaxed_by_DFT": {"cell_angstrom": [[-6.321, 7.187, 0.0], [-6.321, -7.187, 0.0], [0.0, 0.0, 27.55]], "elements": ["O", "O", "O", "O", "O", "O", "O", "O", "Zr", "Zr", "Zr", "Zr", "Zr", "Zr", "Zr", "Zr", "O", "O", "O", "O", "O", "O", "O", "O", "O", "O", "O", "O", "O", "O", "O", "O", "Zr", "Zr", "Zr", "Zr", "Zr", "Zr", "Zr", "Zr", "O", "O", "O", "O", "O", "O", "O", "O", "O", "O", "O", "O", "O", "O", "O", "O", "Zr", "Zr", "Zr", "Zr", "Zr", "Zr", "Zr", "Zr", "O", "O", "O", "O", "O", "O", "O", "O", "Cu", "Cu", "Cu", "Cu", "Cu", "Cu", "Cu", "Au", "Au", "Au", "Au", "Au", "Au", "Au", "Cu", "Cu", "Cu", "Cu", "Cu", "Cu", "Cu", "Au", "Au", "Au", "Au", "Au", "Au", "Au", "Cu", "Cu", "Cu", "Cu", "Cu", "Cu", "Cu", "Au", "Au", "Au", "Au", "Au", "Au", "Au", "Cu", "Cu", "Cu", "Cu", "Cu", "Cu", "Cu", "Au", "Au", "Au", "Au", "Au", "Au", "Au"], "positions_angstrom": [[-7.342, -1.609, 5.5], [-7.342, -5.202, 5.5], [-7.342, 1.985, 5.5], [-7.342, 5.578, 5.5], [-4.515, 3.638, 5.751], [-4.515, 0.044, 5.751], [-10.836, 0.044, 5.751], [-4.515, -3.549, 5.751], [-5.489, 5.466, 6.36], [-5.489, 1.873, 6.36], [-5.489, -5.314, 6.36], [-5.489, -1.721, 6.36], [-8.568, -3.668, 6.455], [-2.247, -0.074, 6.455], [-8.568, -0.074, 6.455], [-8.568, 3.52, 6.455], [-9.403, -1.803, 7.049], [-3.082, 1.79, 7.049], [-9.403, 1.79, 7.049], [-3.082, -1.803, 7.049], [-6.687, -3.484, 7.276], [-0.366, 0.109, 7.276], [-6.687, 0.109, 7.276], [-6.687, 3.703, 7.276], [-5.256, 5.488, 8.438], [-5.256, 1.894, 8.438], [-5.256, -5.293, 8.438], [-5.256, -1.7, 8.438], [-8.82, -3.594, 8.737], [-2.499, 0.0, 8.737], [-8.82, 0.0, 8.737], [-8.82, 3.594, 8.737], [-9.674, -1.797, 9.327], [-3.353, 1.797, 9.327], [-9.674, 1.797, 9.327], [-3.353, -1.797, 9.327], [-6.514, -3.594, 9.327], [-0.192, 0.0, 9.327], [-6.514, 0.0, 9.327], [-6.514, 3.594, 9.327], [-7.376, -1.782, 9.94], [-7.39, -5.391, 9.938], [-7.371, 1.826, 9.956], [-7.392, 5.397, 9.916], [-4.658, 3.66, 10.244], [-4.567, 0.06, 10.232], [-10.946, 0.075, 10.179], [-4.652, -3.525, 10.192], [-9.528, -1.708, 11.344], [-3.138, 1.969, 11.46], [-9.513, 1.844, 11.335], [-3.137, -1.896, 11.437], [-6.884, -3.6, 11.697], [-0.448, -0.022, 11.606], [-6.764, 0.04, 11.621], [-6.83, 3.652, 11.778], [-7.636, -1.759, 12.272], [-7.575, -5.461, 12.276], [-7.653, 1.804, 12.267], [-7.614, 5.465, 12.316], [-4.443, 3.654, 12.323], [-4.479, 0.023, 12.282], [-10.696, 0.045, 12.228], [-4.473, -3.587, 12.249], [-5.32, 5.502, 12.954], [-5.344, 1.804, 12.822], [-5.397, -5.398, 12.743], [-5.385, -1.778, 12.73], [-8.988, -3.108, 13.302], [-2.5, -0.005, 13.114], [-8.846, 0.086, 13.069], [-9.09, 3.247, 13.315], [-12.561, 3.805, 15.363], [-8.914, -2.441, 15.192], [-10.805, -6.46, 15.406], [-11.646, -1.348, 15.052], [-13.394, -5.428, 15.404], [-14.476, -0.308, 15.083], [-9.706, 2.836, 15.193], [-6.699, -0.818, 15.344], [-9.395, 0.206, 15.418], [-11.198, -3.92, 15.474], [-12.077, 1.242, 15.356], [-13.814, -2.808, 15.335], [-14.736, 2.208, 15.405], [-16.658, -1.829, 15.452], [-11.634, 5.912, 17.609], [-8.006, -0.239, 17.588], [-9.781, -4.366, 17.599], [-10.71, 0.761, 17.569], [-12.552, -3.31, 17.616], [-13.371, 1.836, 17.599], [-15.184, -2.299, 17.577], [-7.597, -2.811, 17.532], [-10.296, -1.819, 17.429], [-12.087, -5.922, 17.608], [-12.978, -0.756, 17.405], [-8.487, 2.307, 17.52], [-15.658, 0.236, 17.524], [-11.135, 3.321, 17.49], [-12.666, 3.47, 19.741], [-9.054, -2.69, 19.741], [-10.86, -6.797, 19.741], [-11.763, -1.664, 19.741], [-7.248, 1.416, 19.741], [-14.472, -0.637, 19.741], [-9.957, 2.443, 19.741], [-6.797, -1.15, 19.741], [-9.506, -0.124, 19.741], [-11.312, -4.23, 19.741], [-12.215, 0.903, 19.741], [-14.021, -3.204, 19.741], [-14.924, 1.93, 19.741], [-10.409, 5.01, 19.741], [-11.956, 5.086, 21.957], [-8.344, -1.075, 21.957], [-10.15, -5.182, 21.957], [-11.052, -0.048, 21.957], [-12.859, -4.155, 21.957], [-13.762, 0.979, 21.957], [-9.246, 4.059, 21.957], [-7.892, -3.641, 21.957], [-10.601, -2.615, 21.957], [-6.086, 0.465, 21.957], [-13.31, -1.588, 21.957], [-8.795, 1.492, 21.957], [-16.019, -0.561, 21.957], [-11.504, 2.519, 21.957]]}, "run_times": ["search of a film's placings with PET-MAD (128 atoms): 115 s on 16 vCPUs (AMD EPYC).", "r²SCAN+rVV10 relaxation of a slab, 5 runs (56 to 128 atoms): 57 to 509 s each on 16 vCPUs (AMD EPYC).", "r²SCAN+rVV10 levels of a slab (128 atoms): 163 s on 16 vCPUs (AMD EPYC)."]}